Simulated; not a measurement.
{"formula": "LaCuOTe", "space_group": "P4/nmm", "property": "an insulator's optical gap, which is its quasiparticle gap less the exciton's binding", "method": {"name": "G₀W₀ with the Wannier–Mott model, starting from the crystal as relaxed in r²SCAN", "program": "dft", "as_run": ["Optical gap by G₀W₀, with the Wannier–Mott model in place of the Bethe–Salpeter equation, in the DFT code, from r²SCAN's states on its structure from r²SCAN. Spin–orbit coupling, phonons and the ions' screening are left out. G₀W₀'s gap includes the effect of the self-energy's off-diagonal terms."], "by_quantity": ["optical gap: G₀W₀ and the Wannier–Mott model, for the lowest exciton, which may be dark or indirect; with the binding by the Wannier–Mott model"], "in_general": "The lowest singlet exciton's binding energy is taken off G₀W₀'s gap from r²SCAN. Spin–orbit coupling, phonons and the ions' screening are left out. The result missed 45 measured optical gaps above 3 eV by 0.4 eV on average, against HSE06's 0.8. It averaged 0.3 eV too low above 5 eV. Those tests extrapolated the basis, where this calculation takes the DFT code's correction for it, and their errors needn't hold where compact d or f levels form a band edge. None of these tests had the self-energy's off-diagonal terms. The DFT code calculates the quasiparticle levels and solves the equation. Our own scripts extrapolate both in k-points, apply the DFT code's correction for the incomplete basis and the effect of its off-diagonal terms, subtract the binding from the gap, and solve the Wannier–Mott model for an exciton that is too wide.", "caveats": ["No parameter was fitted to measurement, but r²SCAN is G₀W₀'s usual start here because it came nearest to measured gaps in tests, which may have included this crystal."]}, "caution": "Some of these results are doubtful; see the notes after them.", "values": {"optical_gap_by_G₀W₀_and_the_Wannier–Mott_model_in_eV": "2.36 (with the binding by the Wannier–Mott model)", "energy_of_the_lowest_direct_exciton_by_G₀W₀_and_the_Wannier–Mott_model_in_eV": 2.36, "excess_of_the_least_direct_gap_over_the_band_gap_by_G₀W₀_before_the_exciton_in_eV": 0, "binding_energy_of_the_exciton_that_the_optical_gap_counts_in_eV": "0.06 (by the Wannier–Mott model)", "band_gap_by_G₀W₀_before_the_exciton_in_eV": 2.42, "is_found_to_have_a_dark_or_weak_lowest_exciton_with_no_bright_line_within_0.4_eV_(counted_as_no_if_its_brightness_isn't_calculated)": false}, "structure": {"origin_choice": 2, "cell": {"a": 4.178, "c": 9.376}, "sites": [["La", "2c", 0.25, 0.25, 0.3737], ["Cu", "2a", 0.75, 0.25, 0], ["O", "2b", 0.75, 0.25, 0.5], ["Te", "2c", 0.25, 0.25, 0.8266]], "relaxed_in": "r²SCAN", "starting_structure": "a calculated one from the Materials Project"}, "notes_on_the_results": {"notes": ["Optical gap by G₀W₀, with the Wannier–Mott model in place of the Bethe–Salpeter equation, in the DFT code, from r²SCAN's states on its structure from r²SCAN. Spin–orbit coupling, phonons and the ions' screening are left out. G₀W₀'s gap includes the effect of the self-energy's off-diagonal terms.", "Band gap by G₀W₀: 2.42 eV, direct, at Γ. The band gap includes +0.12 eV from the DFT code's correction for its incomplete basis, and −0.26 eV from the self-energy's off-diagonal terms, which let the bands mix. The exciton's binding energy is calculated without either.", "The bands' curvature at r²SCAN's least direct gap suggests, by its mean over directions, an exciton with a radius of 18 Å, too wide for the equation's k-meshes, so the equation wasn't tried. The Wannier–Mott model stands in, with r²SCAN's masses and an electronic permittivity of 8.01 by perturbation theory. It gives a binding energy of 0.06 eV. The model is solved variationally, with a hydrogen-like orbit that has its own radius along each axis, since a mean over directions would bind this exciton too weakly. The exciton's brightness isn't calculated.", "Optical gap: 2.36 eV, with a numerical error of about 0.25 eV. That error's share from the basis isn't measured for this crystal, but is taken as 40% of G₀W₀'s correction for it, and at least 0.25 eV.", "r²SCAN can mix the empty f levels of La with the d levels, which the off-diagonal terms can undo. Any remark on the bands' order is for the states before they mix.", "The compact d and f levels of Cu and La converge very slowly with the basis in GW, so where they form a band edge, the gap rests on the DFT code's correction for that basis, and may be off by a few tenths of an eV. Spin–orbit coupling narrows r²SCAN's gap by 0.17 eV, which isn't included.", "The self-energy's off-diagonal terms, which G₀W₀ usually leaves out, are included here. They change its band gap by −0.26 eV, and that figure may be off by an amount that isn't measured for this crystal."], "on_the_method": {"caveats": ["The bands' curvature at r²SCAN's least direct gap suggests, by its mean over directions, an exciton with a radius of 18 Å, too wide for the equation's k-meshes, so the equation wasn't tried. The Wannier–Mott model stands in, with r²SCAN's masses and an electronic permittivity of 8.01 by perturbation theory. It gives a binding energy of 0.06 eV.", "The compact d and f levels of Cu and La converge very slowly with the basis in GW, so where they form a band edge, the gap rests on the DFT code's correction for that basis, and may be off by a few tenths of an eV.", "The self-energy's off-diagonal terms, which G₀W₀ usually leaves out, are included here. They change its band gap by −0.26 eV, and that figure may be off by an amount that isn't measured for this crystal."], "uncertainty_of_the_calculation": {"optical gap": "0.25 eV"}}}, "run_times": {"this_calculation": ["G₀W₀@r²SCAN quasiparticle energies with their ground state (8 atoms, 50 k-points, 424 bands, 100 eV screening cutoff): 42 s on 4 vCPUs (AMD EPYC).", "G₀W₀@r²SCAN quasiparticle energies with their ground state (8 atoms, 75 k-points, 424 bands, 100 eV screening cutoff): 28 s on 16 vCPUs (AMD EPYC).", "G₀W₀@r²SCAN quasiparticle energies with their ground state, 2 runs (8 atoms, 424 bands, 100 eV screening cutoff): 84 s (196 k-points) and 4.2 min (432 k-points) on 60 vCPUs (AMD EPYC).", "r²SCAN single point with band energies, 4 runs (8 atoms): from 5 s (64 k-points, bands at 16 k-points) to 9 s (256 k-points, bands at 53 k-points) on 4 vCPUs (AMD EPYC), summing to 25 s.", "G₀W₀@r²SCAN quasiparticle energies without the basis correction, with their ground state (8 atoms, 432 k-points, 424 bands, 100 eV screening cutoff): 10 min on 60 vCPUs (Intel Xeon).", "G₀W₀@r²SCAN quasiparticle energies with the basis correction, with their ground state (8 atoms, 432 k-points, 304 bands, 100 eV screening cutoff): 6.3 min on 60 vCPUs (Intel Xeon).", "G₀W₀@r²SCAN quasiparticle energies with the basis correction and off-diagonal terms, with their ground state (8 atoms, 432 k-points, 363 bands, 100 eV screening cutoff): 8.1 min on 60 vCPUs (Intel Xeon).", "r²SCAN DFPT permittivity and Born charges with their ground state (8 atoms, 294 k-points, 1,176-point k-mesh for the field's response in a reduced basis, 2,592-point k-mesh for the sum of the electric susceptibility): 75 s on 16 vCPUs (AMD EPYC).", "r²SCAN+SOC single point with band energies (8 atoms, 64 k-points, with a search for the band edges over many further k-points): 13 s on 16 vCPUs (Intel Xeon).", "Together these used 31 vCPU-hours."]}}